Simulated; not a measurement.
{"formula": "C12H14AgN7O3", "space_group": "C2/c", "property": "spin–orbit splittings at the band edges", "method": {"name": "r²SCAN with spin–orbit coupling", "program": "dft", "known_error": "In our tests on 11 semiconductors with no atom heavier than tellurium, r²SCAN's split-off energies were typically 5% under the measured ones (in Carrier and Wei, arXiv:cond-mat/0403409), while its gaps are usually too narrow, and its spin splittings have had only one test against measurement (Sakano et al., arXiv:1205.3005)."}, "notes": ["The bands, and so the gap, were made self-consistent with spin–orbit coupling, with no atom moved.", "The crystal has an inversion, which with time reversal keeps every level twofold, so no band's spins are split.", "Coordinates of k are in the reciprocal axes of the conventional cell.", "The remaining notes are on the crystal's structure and ground state.", "r²SCAN+rVV10 puts Cu's and Ag's filled d levels too high, so such a compound's gap is typically 0.6 to 1.1 eV too narrow, and can close."], "structure": {"cell": {"a": 12.222, "b": 10.738, "c": 10.749, "beta": 108.69}, "sites": [["Ag", "4e", 0, 0.2023, 0.25], ["C", "8f", 0.0923, 0.2268, 0.0132], ["C", "8f", 0.1295, 0.0335, 0.1097], ["C", "8f", 0.1352, 0.1854, 0.9157], ["C", "8f", 0.1698, 0.0081, 0.5077], ["C", "8f", 0.2019, 0.2175, 0.6019], ["C", "8f", 0.2005, 0.3495, 0.5518], ["O", "4e", 0, 0.6049, 0.25], ["O", "8f", 0.0699, 0.4296, 0.208], ["N", "4e", 0, 0.489, 0.25], ["N", "8f", 0.0904, 0.1493, 0.1103], ["N", "8f", 0.1734, 0.0703, 0.9119], ["N", "8f", 0.204, 0.1288, 0.5], ["H", "8f", 0.0629, 0.3214, 0.0163], ["H", "8f", 0.1324, 0.024, 0.6935], ["H", "8f", 0.1383, 0.2491, 0.8386], ["H", "8f", 0.1228, 0.2046, 0.6266], ["H", "8f", 0.1186, 0.3656, 0.4723], ["H", "8f", 0.2052, 0.4155, 0.6301], ["H", "8f", 0.2238, 0.2976, 0.3094]], "relaxed_in": "r²SCAN+rVV10", "starting_structure": "a measured one from the Crystallography Open Database"}, "values": {"r²SCAN_gap_without_the_coupling_eV": 2.21, "r²SCAN_gap_with_the_coupling_eV": 2.2, "valence_top_at": "zone-boundary point k = (1, 0, 0)", "conduction_bottom_at": "zone-boundary point k = (0.5, 0.5, −0.5)", "valence_spin_splitting_meV": 0, "valence_spin_splitting_coefficient_α_eV_Å": 0, "conduction_spin_splitting_meV": 0, "conduction_spin_splitting_coefficient_α_eV_Å": 0}, "ground_state": {"method": "r²SCAN+rVV10", "program": "dft", "energy_above_hull_meV_per_atom": 342, "magnetic_order": "none"}, "notes_on_the_results": {"notes": ["Without the coupling, neither edge is a threefold level that lies clear of the other bands, so no split-off energy is given."]}, "run_times": {"this_property": ["r²SCAN single point, 2 runs (74 atoms): 9 s (18 k-points) and 19 s (60 k-points) on 16 vCPUs (AMD EPYC).", "r²SCAN single point with band energies, 3 runs (74 atoms, 18 k-points): from 18 s (bands at 15 k-points) to 26 s (bands at 59 k-points) on 16 vCPUs (AMD EPYC), summing to 66 s.", "r²SCAN+SOC single point with band energies (74 atoms, 18 k-points, with a search for the band edges over many further k-points): 36 s on 16 vCPUs (AMD EPYC).", "Together these used 35 vCPU-minutes."]}}